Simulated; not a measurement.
{"series": "Guests put into the same voids of amorphous Ta₂N, in which only the guest changes", "guest": "V", "host": "amorphous Ta₂N", "what": "One extra V atom, put in turn into each cell's roomiest void and the roomiest that lies 4.5 Å or more from that, and the lowest way that was found out of the place in which it comes to rest. That can be the site of a host atom, which it has pushed away. These are single hops, often uphill or with neighbours moving too, and not a path across the film.", "method": "Plane-wave PAW DFT in our DFT code, in neutral cells at the host's own lattice, with a Gaussian smearing of 0.1 eV and no vibrational terms. r²SCAN relaxed the atoms to about 0.025 eV/Å, and ran climbing-image elastic bands to 0.06, at the one k-point (¼, ¼, ¼) and without the program's default test that a top has only one unstable direction. Its energies are single points with a search for lower electronic states, on a shifted 2×2×2 mesh, with a smooth cutoff centred on 510 eV, and are extrapolated to no smearing. PBEsol and RPBE have the same structures, scaled to the host's volume in that functional, with no relaxation or search of their own, so a very low barrier can come out negative. They start from r²SCAN's state, or for a foreign guest from V to Ni afresh, with a moment on it.", "search": "The learned potential PET-MAD-S 1.6 let the guest fall, up to six times, to any lower state that it found within 2 Å or behind a barrier under 0.3 eV. It then pulled it in up to 16 directions until it rested in a well 2 Å or more away, and relaxed up to six of those paths. r²SCAN ran up to four of the lowest. From r²SCAN's start, another learned potential then made bands to up to 32 points around the guest, and r²SCAN ran up to three of the lowest. Where r²SCAN met a lower start, both searches proposed again from there, for up to six rounds in all. r²SCAN's lowest band from the last start that moves the guest 1.8 Å or more is given, with any that ends in a well preferred. In 1 of the voids a like guest's result pointed to a much lower path or site, so its path, or its whole structure with this guest in its place, was tried too, with more rounds from any lower start. ", "definitions": "The solution energy is the cell's with the guest, less the host's and that of an atom of the guest's element. Where the host relaxed to a lower state once the guest was taken out, that state is the reference (host_settled_by_eV). The barrier is the path's top over its start, and the top over the element is the sum of those two. Any settling of the glass along the path counts in its top and end. An element's reference is its crystal, relaxed in each functional: body-centred cubic V. A rate is (kT/h) exp(−barrier/kT), with that prefactor assumed, for a guest that is already at the start. It ignores the hop back, and so is no rate of diffusion. Neighbours lie within 0.45 Å of the sum of the two covalent radii. Charges and volumes are Bader's, and are null where the program warned of unstable basins at or beside the guest, and for Be, whose charges proved erratic. Moments are Hirshfeld's, and in a host that is otherwise no magnet a small one on the cell alone may be an artefact. atoms_near lists those within 3.6 Å of the guest, by their x, y and z from it in Å. band is at the one k-point, and gives each image's distance of the guest from its start in Å, and its energy in eV. Of the other bands, an unfinished one was usually stopped as too high, so its top is no saddle, and one to no well ends under 0.05 eV below its top. band's_warnings are the program's own codes. estimated_change_at_a_relaxed_volume_eV comes from the pressures and the bulk modulus, and isn't included in any value.", "lab_check": "This missed its check. It rests on three loose measurements of Cu's activation energy, with a mark of 25% on average. The last probably includes the energy of solution, and our mean top over the element is 58% under it. We found no value that we could use for amorphous Ta–N, Ta–Si–N, Ti–Si–N, W–N or a carbide. In 32 scored cases in metallic glasses the same barrier was on average 53% off, and too low in all. So these single hops' barriers and rates shouldn't be taken for those of long-range diffusion. No solution energy was checked.", "known_errors": "Sites differ, so in nitrides and carbides a case's mean solution energy has a standard error of about 0.24 eV (34% of its typical size), and its mean barrier one of 0.23 eV (18%). In other hosts those are 0.16 eV (26%) and 0.18 eV (16%). A missed path leaves a barrier too high, and a missed site leaves a solution energy too high and usually its barrier too low. A settling of the glass that no run exposed counts as binding, and leaves a solution energy too low. The later rounds of the search lowered the first round's top by over 0.1 eV in 161 of 791 voids. In 5% of hops the motion across the top is chiefly the host's, so the barrier of the guest's own step may differ. In 15 cases, a search twice as hard from another seed moved 90 solution energies by a mean of 0.24 eV (31% of their mean size): 22 down and 14 up by over 0.1 eV, and at worst by 2.0. It moved 88 barriers by a mean of 0.29 eV (22% of their mean size): 22 down and 24 up by over 0.1 eV, and at worst by 2.5. It moved those 15 cases' mean barriers by a mean of 0.16 eV (12% of their mean size). Going from the one k-point to the mesh moved 1309 barriers of voids and vacancies by a mean of 0.05 eV (5% of their mean size), and a 3×3×3 mesh then moved 16 voids' barriers by a mean of 0.02 eV (1% of their mean size). VASP's r²SCAN, on the same structures, differed from 23 barriers by a mean of 0.005 eV (0.5% of their mean size). The test of a top's order left 13 voids' barriers unchanged, 12 of them in metallic glasses. Three more, in trial cells of nitrides, gave no comparison, as the repeat found a lower start. No larger cell was tried.", "the_host": {"cells": "3 periodic cells with no surface, chosen from four or five for a low energy and no strong Bragg peak, though so small a cell can be partly ordered or demixed. Learned potentials quenched them from the melt (NEP89, under 1 GPa, at about 600 K/ps; PET-MAD-S 1.6 at about 3000 K/ps), with springs to keep hot anions from pairing. The learned PET-MAD-S 1.6 annealed each briefly and kept whichever of 460 or more local disturbances, swaps of unlike atoms among them, lowered it, and r²SCAN relaxed it to about zero stress. Such a glass can still settle further, and a deposited film can be more porous, less pure or crystalline.", "atoms_in_a_cell": {"N": 36, "Ta": 72}, "in_r²SCAN_without_spin": {"density_g_cm3": 14.87, "one_cell's_rough_bulk_modulus_GPa": 240, "states_at_the_Fermi_level_per_eV_and_atom": 0.42, "mean_Bader_charges_e": {"N": -1.76, "Ta": 0.88}}}, "over_the_voids": {"solution_energy_eV": {"count": 6, "mean": {"r²SCAN": -0.52, "PBEsol": -0.74, "RPBE": -0.4}, "r²SCAN's_range": [-1.98, 0.96], "r²SCAN's_standard_error": 0.41, "methods'_agreement_beyond_0.05_eV": {"on_each_member's_sign": {"agree": 5, "disagree": 0, "too_close_to_tell": 1}, "on_each_pair's_order": {"agree": 15, "disagree": 0}}}, "barrier_eV": {"count": 6, "mean": {"r²SCAN": 1.81, "PBEsol": 1.88, "RPBE": 1.66}, "r²SCAN's_range": [0.87, 2.58], "r²SCAN's_standard_error": 0.24, "methods'_agreement_beyond_0.05_eV": {"on_each_member's_sign": {"agree": 6, "disagree": 0}, "on_each_pair's_order": {"agree": 13, "disagree": 1, "too_close_to_tell": 1}}}, "top_over_the_element_eV": {"count": 6, "mean": {"r²SCAN": 1.29, "PBEsol": 1.14, "RPBE": 1.27}, "r²SCAN's_range": [-0.26, 2.2], "r²SCAN's_standard_error": 0.37, "methods'_agreement_beyond_0.05_eV": {"on_each_member's_sign": {"agree": 6, "disagree": 0}, "on_each_pair's_order": {"agree": 15, "disagree": 0}}}}, "voids": [{"cell": 1, "doubts": ["Some of these results are doubtful; see the notes after them."], "solution_energy_eV": {"r²SCAN": -1.18, "PBEsol": -1.57, "RPBE": -1.0}, "barrier_eV": {"PBEsol": 2.31, "RPBE": 1.94}, "top_over_the_element_eV": {"PBEsol": 0.74, "RPBE": 0.94}, "end_over_start_eV": {"PBEsol": 2.32, "RPBE": 1.95}, "log10_of_the_hop's_rate_per_s": {"100 °C": {"r²SCAN": -16.0, "PBEsol": -18.3, "RPBE": -13.4, "spread": 4.9}, "400 °C": {"r²SCAN": -2.9, "PBEsol": -4.1, "RPBE": -1.4, "spread": 2.7}}, "in_r²SCAN": {"start's_distance_from_the_void_Å": 0.9, "at_the_start": {"neighbours": {"N": {"count": 3, "shortest_Å": 2.1, "mean_Å": 2.12}, "Ta": {"count": 11, "shortest_Å": 2.72, "mean_Å": 3.06}}, "charge_e": 0.92, "volume_Å³": 11.5, "moment_μB": 0.3, "cell's_moment_μB": 0.2, "moment's_size_in_each_method_μB": {"r²SCAN": 0.3, "PBEsol": 0.0, "RPBE": 0.0}, "atoms_near": "N 0.20 0.29 -2.07; N -0.16 2.11 0.18; N -1.01 -1.44 1.20; Ta 0.54 -0.82 2.54; Ta -2.38 -1.38 -0.50; Ta 1.95 1.59 1.34; Ta 0.59 -1.79 -2.20; Ta -0.87 2.12 -1.79; Ta -0.76 1.80 2.16; Ta 2.33 0.72 -1.61; Ta -0.08 -3.06 0.20; N -3.46 0.19 0.26; Ta -2.66 -0.43 2.20; Ta 2.69 -2.16 -0.49"}, "host_atoms_displaced_over_1_Å_at_the_start": {"N": 2, "Ta": 1}, "rise_in_the_cell's_pressure_on_insertion_GPa": 1.13, "estimated_change_at_a_relaxed_volume_eV": {"solution_energy": -0.03, "barrier": -0.06}, "at_the_top": {"neighbours": {"N": {"count": 3, "shortest_Å": 1.89, "mean_Å": 2.0}, "Ta": {"count": 8, "shortest_Å": 2.46, "mean_Å": 2.86}}, "charge_e": 0.89, "volume_Å³": 10.6, "moment_μB": 0.0}, "moving_most_across_the_top": "the guest", "at_the_end": {"neighbours": {"N": {"count": 3, "shortest_Å": 1.91, "mean_Å": 2.03}, "Ta": {"count": 9, "shortest_Å": 2.46, "mean_Å": 2.93}}, "charge_e": 0.87, "volume_Å³": 10.6, "moment_μB": 0.3, "cell's_moment_μB": 0.3, "moment's_size_in_each_method_μB": {"r²SCAN": 0.3, "PBEsol": 0.0, "RPBE": 0.0}}, "jump_Å": 2.72, "neighbours_left_behind": 8, "other_atoms_that_moved_over_1_Å": [], "band": [[0.0, 0.0], [0.1, 0.19], [0.2, 0.5], [0.7, 0.6], [0.8, 0.68], [1.1, 0.56], [1.2, 0.65], [1.6, 1.24], [2.0, 2.0], [2.5, 2.06], [2.7, 1.98]], "other_bands'_tops_eV": ["2.06", "2.08", "3.78 (unfinished)", "4.59 (unfinished)"], "moved_with_spin": true, "rise_in_the_cell's_pressure_from_start_to_top_GPa": 0.94}, "notes_on_the_results": {"doubts": ["The end lies under 0.05 eV below the top, on the band or in the single points, so the guest may fall straight back."]}}, {"cell": 1, "solution_energy_eV": {"r²SCAN": -0.48, "PBEsol": -0.73, "RPBE": -0.37}, "barrier_eV": {"r²SCAN": 1.6, "PBEsol": 1.52, "RPBE": 1.48}, "top_over_the_element_eV": {"r²SCAN": 1.12, "PBEsol": 0.79, "RPBE": 1.11}, "end_over_start_eV": {"r²SCAN": -0.23, "PBEsol": -0.18, "RPBE": -0.25}, "log10_of_the_hop's_rate_per_s": {"100 °C": {"r²SCAN": -8.7, "PBEsol": -7.6, "RPBE": -7.1, "spread": 1.6}, "400 °C": {"r²SCAN": 1.2, "PBEsol": 1.8, "RPBE": 2.1, "spread": 0.9}}, "in_r²SCAN": {"start's_distance_from_the_void_Å": 0.4, "at_the_start": {"neighbours": {"N": {"count": 3, "shortest_Å": 1.99, "mean_Å": 2.1}, "Ta": {"count": 10, "shortest_Å": 2.58, "mean_Å": 2.94}}, "charge_e": 0.76, "volume_Å³": 11.3, "moment_μB": 0.0, "atoms_near": "N -0.20 1.33 -1.46; N -1.27 -1.10 -1.32; N -0.81 -0.55 1.95; Ta 1.36 -1.63 1.47; Ta -2.26 -1.22 0.46; Ta 0.03 -0.30 -2.75; Ta 2.01 1.45 -1.24; Ta -0.93 2.66 -0.04; Ta 0.59 0.79 2.70; Ta -0.16 -2.92 -1.05; Ta 2.53 -1.49 -1.03; Ta -2.46 0.63 -1.90; N 1.13 -2.13 -2.51; N 3.02 1.67 0.60; N 2.42 -0.21 2.63"}, "host_atoms_displaced_over_1_Å_at_the_start": {}, "rise_in_the_cell's_pressure_on_insertion_GPa": 0.95, "estimated_change_at_a_relaxed_volume_eV": {"solution_energy": -0.02, "barrier": -0.01}, "at_the_top": {"neighbours": {"N": {"count": 2, "shortest_Å": 1.9, "mean_Å": 1.96}, "Ta": {"count": 10, "shortest_Å": 2.42, "mean_Å": 2.99}}, "charge_e": 0.61, "volume_Å³": 11.8, "moment_μB": 0.0, "atoms_near": "N 1.31 1.38 -0.10; N 0.59 -0.58 1.84; Ta -0.86 -2.11 0.82; Ta 0.54 1.19 -2.11; Ta -1.23 0.44 2.20; Ta 1.01 -1.89 -1.56; N -1.86 0.97 -1.95; Ta 1.78 1.26 2.00; Ta -0.25 2.97 0.49; Ta 3.21 0.14 -0.23; N -2.65 -1.04 1.67; Ta -2.65 2.08 -0.50; Ta -1.58 -0.62 -3.16"}, "moving_most_across_the_top": "the guest", "at_the_end": {"neighbours": {"N": {"count": 2, "shortest_Å": 1.89, "mean_Å": 1.92}, "Ta": {"count": 8, "shortest_Å": 2.51, "mean_Å": 2.75}}, "charge_e": 0.49, "volume_Å³": 12.0, "moment_μB": 0.0}, "jump_Å": 2.68, "neighbours_left_behind": 8, "other_atoms_that_moved_over_1_Å": ["N 1.0"], "band": [[0.0, 0.0], [0.2, 0.61], [0.9, 1.43], [1.3, 1.21], [1.4, 1.21], [1.8, 1.57], [2.2, 1.32], [2.5, 0.84], [2.6, 0.12], [2.7, -0.12]], "other_bands'_tops_eV": ["1.57", "1.94 (unfinished)", "2.92 (unfinished)"], "moved_with_spin": false, "rise_in_the_cell's_pressure_from_start_to_top_GPa": 0.26}}, {"cell": 2, "doubts": ["Some of these results are doubtful; see the notes after them."], "solution_energy_eV": {"r²SCAN": 0.96, "PBEsol": 0.88, "RPBE": 0.93}, "barrier_eV": {"r²SCAN": 0.87, "PBEsol": 0.78, "RPBE": 0.76}, "top_over_the_element_eV": {"r²SCAN": 1.82, "PBEsol": 1.66, "RPBE": 1.68}, "end_over_start_eV": {"r²SCAN": -0.16, "PBEsol": -0.27, "RPBE": -0.13}, "log10_of_the_hop's_rate_per_s": {"100 °C": {"r²SCAN": 1.2, "PBEsol": 2.4, "RPBE": 2.7, "spread": 1.5}, "400 °C": {"r²SCAN": 6.7, "PBEsol": 7.3, "RPBE": 7.5, "spread": 0.8}}, "host_settled_by_eV": {"r²SCAN": 0.34}, "in_r²SCAN": {"start's_distance_from_the_void_Å": 0.2, "at_the_start": {"neighbours": {"N": {"count": 1, "shortest_Å": 2.14, "mean_Å": 2.14}, "Ta": {"count": 9, "shortest_Å": 2.41, "mean_Å": 2.73}}, "charge_e": 0.09, "volume_Å³": 12.2, "moment_μB": 0.0, "atoms_near": "N -0.88 0.64 -1.84; Ta 2.15 1.09 0.05; Ta -1.37 -1.48 -1.43; Ta -1.90 -0.55 1.61; Ta -1.80 1.83 -0.35; Ta 1.97 -1.70 0.19; Ta 0.02 2.08 1.81; Ta 0.92 -0.56 2.57; Ta 1.17 -0.06 -2.60; N -2.01 -2.45 0.58; N 1.77 1.85 -1.97; N 2.04 1.21 2.33; N 1.32 3.07 0.54; Ta -0.22 -3.23 1.40"}, "host_atoms_displaced_over_1_Å_at_the_start": {"N": 1}, "rise_in_the_cell's_pressure_on_insertion_GPa": 2.1, "estimated_change_at_a_relaxed_volume_eV": {"solution_energy": -0.15, "barrier": -0.03}, "at_the_top": {"neighbours": {"N": {"count": 2, "shortest_Å": 2.08, "mean_Å": 2.14}, "Ta": {"count": 9, "shortest_Å": 2.36, "mean_Å": 2.82}}, "charge_e": 0.45, "volume_Å³": 11.3, "moment_μB": 0.0, "atoms_near": "N -1.20 0.07 -1.70; N 1.53 0.98 -1.24; Ta 2.25 0.33 0.66; Ta -2.10 1.28 0.04; Ta -1.41 -1.98 -0.93; Ta 1.05 -0.66 -2.39; Ta -0.15 1.52 2.22; Ta 1.52 -2.29 0.48; N 1.11 2.45 0.94; Ta -2.01 -1.06 1.90; Ta 0.68 -1.17 2.91; N 1.97 0.56 2.73"}, "moving_most_across_the_top": "the guest", "at_the_end": {"neighbours": {"N": {"count": 3, "shortest_Å": 1.91, "mean_Å": 2.01}, "Ta": {"count": 9, "shortest_Å": 2.44, "mean_Å": 2.91}}, "charge_e": 0.91, "volume_Å³": 10.5, "moment_μB": 0.0}, "jump_Å": 2.62, "neighbours_left_behind": 5, "other_atoms_that_moved_over_1_Å": [], "band": [[0.0, 0.0], [0.2, 0.29], [0.7, 0.82], [1.2, 0.57], [1.9, 0.38], [2.4, -0.15], [2.6, -0.25]], "other_bands'_tops_eV": ["0.82", "1.46 (unfinished)", "1.46 (unfinished)", "1.50 (unfinished)", "1.55 (unfinished)"], "moved_with_spin": false, "rise_in_the_cell's_pressure_from_start_to_top_GPa": 0.23}, "notes_on_the_results": {"doubts": ["The host settled by 0.3 eV around this guest, so its cell is no longer quite the one that other guests met."]}}, {"cell": 2, "solution_energy_eV": {"r²SCAN": -0.38, "PBEsol": -0.58, "RPBE": -0.27}, "barrier_eV": {"r²SCAN": 2.58, "PBEsol": 2.65, "RPBE": 2.35}, "top_over_the_element_eV": {"r²SCAN": 2.2, "PBEsol": 2.07, "RPBE": 2.08}, "end_over_start_eV": {"r²SCAN": 2.41, "PBEsol": 2.46, "RPBE": 2.24}, "log10_of_the_hop's_rate_per_s": {"100 °C": {"r²SCAN": -21.9, "PBEsol": -22.9, "RPBE": -18.9, "spread": 4.0}, "400 °C": {"r²SCAN": -6.2, "PBEsol": -6.7, "RPBE": -4.5, "spread": 2.2}}, "in_r²SCAN": {"start's_distance_from_the_void_Å": 0.3, "at_the_start": {"neighbours": {"N": {"count": 3, "shortest_Å": 1.88, "mean_Å": 1.95}, "Ta": {"count": 9, "shortest_Å": 2.53, "mean_Å": 2.84}}, "charge_e": 0.95, "volume_Å³": 9.7, "moment_μB": 0.0, "atoms_near": "N -0.55 1.74 0.45; N -0.80 -1.76 -0.23; N 1.62 -0.84 -0.87; Ta -1.19 1.53 -1.62; Ta 2.45 0.58 0.55; Ta 1.11 -2.43 0.48; Ta 0.12 -1.49 -2.29; Ta 0.32 1.04 2.59; Ta -1.91 -1.06 1.77; Ta 1.15 2.82 -0.44; Ta -2.65 -1.16 -1.06; Ta 1.93 0.64 -2.53; N -1.58 -0.45 -2.89; N 1.83 2.34 1.52; N -1.74 0.83 2.92; N -3.42 -0.21 0.70"}, "host_atoms_displaced_over_1_Å_at_the_start": {}, "rise_in_the_cell's_pressure_on_insertion_GPa": 1.65, "estimated_change_at_a_relaxed_volume_eV": {"solution_energy": -0.05, "barrier": -0.06}, "at_the_top": {"neighbours": {"N": {"count": 2, "shortest_Å": 1.86, "mean_Å": 1.94}, "Ta": {"count": 9, "shortest_Å": 2.36, "mean_Å": 2.98}}, "charge_e": 0.9, "volume_Å³": 10.7, "moment_μB": 0.0, "atoms_near": "N 0.56 1.03 -1.45; N -0.80 0.84 1.65; Ta 1.37 0.51 1.85; Ta -1.40 -2.00 -0.03; Ta -2.58 0.78 0.35; N -0.19 -2.23 -1.86; Ta 2.84 0.13 -0.99; Ta 1.08 -2.32 1.67; Ta -0.87 2.86 -0.75; N 2.50 1.85 0.09; N -2.83 -0.90 -1.00; Ta -1.27 -0.89 2.82; N -2.30 1.68 -1.58; Ta -0.25 0.92 -3.32; Ta 1.75 -2.77 -1.18; N 0.80 -1.03 3.30"}, "moving_most_across_the_top": "N, 2.0 Å from the guest", "at_the_end": {"neighbours": {"N": {"count": 2, "shortest_Å": 1.92, "mean_Å": 2.02}, "Ta": {"count": 9, "shortest_Å": 2.34, "mean_Å": 2.95}}, "charge_e": 0.7, "volume_Å³": 11.5, "moment_μB": 0.0}, "jump_Å": 2.47, "neighbours_left_behind": 8, "other_atoms_that_moved_over_1_Å": ["Ta 1.1", "N 1.1", "N 1.0"], "band": [[0.0, 0.0], [0.0, 0.37], [0.2, 0.96], [0.8, 1.64], [1.0, 1.58], [1.1, 1.97], [1.4, 2.22], [1.8, 2.53], [2.1, 2.45], [2.5, 2.2], [2.5, 2.36]], "band's_warnings": ["neb_end_point"], "other_bands'_tops_eV": ["3.73 (unfinished)", "3.92 (unfinished)", "4.25 (unfinished)"], "moved_with_spin": false, "rise_in_the_cell's_pressure_from_start_to_top_GPa": 0.73}}, {"cell": 3, "doubts": ["Some of these results are doubtful; see the notes after them."], "solution_energy_eV": {"r²SCAN": -1.98, "PBEsol": -2.15, "RPBE": -1.69}, "barrier_eV": {"r²SCAN": 1.73, "PBEsol": 1.78, "RPBE": 1.45}, "top_over_the_element_eV": {"r²SCAN": -0.26, "PBEsol": -0.37, "RPBE": -0.24}, "end_over_start_eV": {"r²SCAN": 0.74, "PBEsol": 0.81, "RPBE": 0.43}, "log10_of_the_hop's_rate_per_s": {"100 °C": {"r²SCAN": -10.4, "PBEsol": -11.2, "RPBE": -6.7, "spread": 4.5}, "400 °C": {"r²SCAN": 0.2, "PBEsol": -0.2, "RPBE": 2.3, "spread": 2.5}}, "host_settled_by_eV": {"r²SCAN": 1.31}, "in_r²SCAN": {"start's_distance_from_the_void_Å": 0.1, "at_the_start": {"neighbours": {"N": {"count": 3, "shortest_Å": 1.99, "mean_Å": 2.07}, "Ta": {"count": 11, "shortest_Å": 2.59, "mean_Å": 3.0}}, "charge_e": 0.88, "volume_Å³": 10.8, "moment_μB": 0.6, "cell's_moment_μB": 0.8, "moment's_size_in_each_method_μB": {"r²SCAN": 0.6, "PBEsol": 0.0, "RPBE": 0.0}, "atoms_near": "N 1.42 -0.74 1.18; N -1.46 1.28 -0.71; N 1.38 1.37 -0.87; Ta -0.76 -2.25 -1.03; Ta -1.41 2.06 1.20; Ta 1.20 -0.14 -2.62; Ta 2.83 0.53 0.24; Ta -1.85 0.01 -2.27; Ta 0.14 -2.35 1.80; Ta 0.29 0.14 2.96; Ta -2.51 -1.19 1.15; Ta -0.06 2.38 -1.90; Ta 2.22 -2.29 -0.39; N 0.40 2.40 2.16; N 1.05 -2.37 -2.15; N -3.20 0.74 1.37"}, "host_atoms_displaced_over_1_Å_at_the_start": {"N": 1}, "rise_in_the_cell's_pressure_on_insertion_GPa": 0.44, "estimated_change_at_a_relaxed_volume_eV": {"solution_energy": -0.01, "barrier": -0.06}, "at_the_top": {"neighbours": {"N": {"count": 2, "shortest_Å": 1.95, "mean_Å": 1.96}, "Ta": {"count": 7, "shortest_Å": 2.49, "mean_Å": 2.83}}, "charge_e": 0.84, "volume_Å³": 11.8, "moment_μB": 0.7, "cell's_moment_μB": 0.7, "moment's_size_in_each_method_μB": {"r²SCAN": 0.7, "PBEsol": 0.0, "RPBE": 0.0}, "atoms_near": "N -0.15 1.46 -1.29; N -1.54 0.88 0.85; Ta 0.06 2.41 0.61; Ta 0.36 -2.11 -1.52; Ta -1.92 -1.66 0.89; Ta 1.42 -2.11 1.28; Ta -0.46 0.18 -2.90; Ta 1.81 0.34 2.35; N 2.87 -0.67 0.54; Ta -1.30 0.74 2.85; N -3.31 -0.68 -0.25; N -1.44 -2.99 -0.82; N 2.86 1.54 -1.45; N 1.84 2.59 1.60"}, "moving_most_across_the_top": "the guest", "at_the_end": {"neighbours": {"N": {"count": 3, "shortest_Å": 1.85, "mean_Å": 1.91}, "Ta": {"count": 10, "shortest_Å": 2.74, "mean_Å": 3.02}}, "charge_e": 1.04, "volume_Å³": 10.7, "moment_μB": 0.0}, "jump_Å": 2.97, "neighbours_left_behind": 9, "other_atoms_that_moved_over_1_Å": ["Ta 1.3"], "band": [[0.0, 0.0], [0.0, 0.21], [0.1, 0.53], [0.0, 1.1], [0.3, 0.45], [0.6, 1.05], [1.0, 1.48], [1.5, 1.84], [2.0, 1.75], [2.8, 1.15], [3.0, 0.87]], "other_bands'_tops_eV": ["3.52", "2.91 (unfinished)", "4.50 (unfinished)"], "moved_with_spin": true, "rise_in_the_cell's_pressure_from_start_to_top_GPa": 1.0}, "notes_on_the_results": {"doubts": ["The host settled by 1.3 eV around this guest, so its cell is no longer quite the one that other guests met."]}}, {"cell": 3, "doubts": ["Some of these results are doubtful; see the notes after them."], "solution_energy_eV": {"PBEsol": -0.31, "RPBE": 0.02}, "barrier_eV": {"r²SCAN": 1.97, "PBEsol": 2.25, "RPBE": 2.01}, "top_over_the_element_eV": {"r²SCAN": 1.91, "PBEsol": 1.95, "RPBE": 2.02}, "end_over_start_eV": {"r²SCAN": -1.66, "PBEsol": -1.5, "RPBE": -1.46}, "log10_of_the_hop's_rate_per_s": {"100 °C": {"r²SCAN": -13.8, "PBEsol": -17.5, "RPBE": -14.2, "spread": 3.7}, "400 °C": {"r²SCAN": -1.6, "PBEsol": -3.7, "RPBE": -1.9, "spread": 2.1}}, "host_settled_by_eV": {"r²SCAN": 0.65}, "in_r²SCAN": {"start's_distance_from_the_void_Å": 1.5, "at_the_start": {"neighbours": {"N": {"count": 4, "shortest_Å": 2.01, "mean_Å": 2.22}, "Ta": {"count": 11, "shortest_Å": 2.5, "mean_Å": 2.99}}, "charge_e": 0.91, "volume_Å³": 10.4, "moment_μB": 0.0}, "host_atoms_displaced_over_1_Å_at_the_start": {"N": 4}, "rise_in_the_cell's_pressure_on_insertion_GPa": 1.04, "estimated_change_at_a_relaxed_volume_eV": {"solution_energy": -0.04, "barrier": -0.1}, "at_the_top": {"neighbours": {"N": {"count": 4, "shortest_Å": 1.96, "mean_Å": 2.09}, "Ta": {"count": 9, "shortest_Å": 2.51, "mean_Å": 2.94}}, "charge_e": 0.93, "volume_Å³": 10.3, "moment_μB": 0.3, "cell's_moment_μB": 0.4, "moment's_size_in_each_method_μB": {"r²SCAN": 0.3, "PBEsol": 0.0, "RPBE": 0.0}, "atoms_near": "N -1.50 -1.14 0.54; N 0.16 1.36 1.46; N 1.85 0.71 -0.55; N 0.76 -1.49 -1.62; Ta 0.65 0.64 -2.34; Ta -0.76 -0.41 2.41; Ta -1.38 -1.54 -1.64; Ta 0.80 2.56 -0.28; Ta 2.24 0.45 1.47; N 1.26 -1.19 2.43; Ta -2.40 1.18 -1.34; Ta 2.86 -1.17 -1.07; Ta -0.97 -3.24 0.66; Ta -1.44 2.94 1.47"}, "moving_most_across_the_top": "the guest", "at_the_end": {"neighbours": {"N": {"count": 3, "shortest_Å": 2.05, "mean_Å": 2.18}, "Ta": {"count": 9, "shortest_Å": 2.67, "mean_Å": 2.94}}, "charge_e": 0.84, "volume_Å³": 11.9, "moment_μB": 0.9, "cell's_moment_μB": 0.8, "moment's_size_in_each_method_μB": {"r²SCAN": 0.9, "PBEsol": 0.0, "RPBE": 0.0}}, "jump_Å": 3.51, "neighbours_left_behind": 10, "other_atoms_that_moved_over_1_Å": ["Ta 2.7", "Ta 2.4"], "band": [[0.0, 0.0], [0.8, 1.24], [0.7, 1.48], [1.8, 2.01], [2.9, 1.25], [3.3, 0.78], [3.5, -1.48]], "other_bands'_tops_eV": ["2.28", "2.28", "2.33 (unfinished)", "2.69 (unfinished)", "3.18 (unfinished)"], "moved_with_spin": true, "rise_in_the_cell's_pressure_from_start_to_top_GPa": 1.18}, "notes_on_the_results": {"doubts": ["The host settled by 0.7 eV around this guest, so its cell is no longer quite the one that other guests met."]}}], "run_times": ["a search for paths on the learned potential PET-MAD-S 1.6 (109 atoms): 1,978 s on 16 vCPUs (AMD EPYC).", "r²SCAN relaxations and elastic bands in our DFT code, for a guest in a void, 11 runs (109 atoms): 1,730 to 17,378 s each on 16 vCPUs (AMD EPYC, AMD EPYC 9755, Intel Xeon, Intel Xeon 6975P-C).", "searches for saddles and their ends with a learned potential, and not DFT, 8 runs (109 atoms): 55 to 122 s each on one shared H100.", "r²SCAN relaxations and elastic bands in our DFT code, for a guest in a void, 7 runs (109 atoms): 59 to 391 s each on one H100.", "a search for paths on the learned potential PET-MAD-S 1.6, 3 runs (109 atoms): 789 to 2,608 s each on 4 vCPUs (AMD EPYC, AMD EPYC 9755, Intel Xeon).", "searches for lower electronic states, and single points in r²SCAN, PBEsol and RPBE, in our DFT code, 8 runs (108 to 109 atoms): 49 to 231 s each on one H100.", "searches for lower electronic states, and single points in r²SCAN, PBEsol and RPBE, in our DFT code, 2 runs (109 atoms): 5,276 to 10,482 s each on 16 vCPUs (AMD EPYC, Intel Xeon).", "r²SCAN relaxation of an element's crystal in our DFT code (1 atoms): 10 s on 8 vCPUs (AMD EPYC).", "PBEsol relaxation of an element's crystal in our DFT code (1 atoms): 8 s on 8 vCPUs (AMD EPYC).", "RPBE relaxation of an element's crystal in our DFT code (1 atoms): 8 s on 8 vCPUs (AMD EPYC).", "searches for lower electronic states, and single points in r²SCAN, PBEsol and RPBE, in our DFT code, 2 runs (108 atoms): 59 to 64 s each on one H200."]}